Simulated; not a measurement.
{"material": "amorphous SiO₂/largely crystalline HfO₂ with an oxide layer of 75% Zr and 25% Pm", "family": "dipole layers between amorphous silica and largely crystalline hafnia", "design": {"dopant": "Zr", "codopant": "Pm", "share": 25}, "added_cations_1e14_per_cm2": {"Pm": 1.81, "Zr": 5.44}, "method": "Learned potentials made this structure. NEP89 quenched the two films, and PET-MAD relaxed them, and then, with every mass set to 25 u, melted the middle of the stack at 5000 K, held it at 3200 K for 4.5 ps, cooled it to 1400 K in 9 ps and then to 100 K, and relaxed it. r²SCAN in our DFT code at 500 eV (PAW, Γ point, dipole correction) then relaxed it for up to 12 steps, towards 0.12 eV/Å. Atoms tagged 0 stayed where the potentials put them, and those tagged 2 moved as one body. The undoped stacks' and crystalline oxides' values were calculated beforehand in our DFT code, with the same PAW files. A threshold shift is the vacuum step of a blank, which is the same stack with a layer of HfO₂, less this stack's. The learned potential is poor for open 4f shells, so it melted La in place of Pm, and only the DFT relaxation tells the two apart. There Pm is trivalent, with its 4f electrons held in the core, so their levels are left out of the gap.", "check_against_measurements": "This method missed its check: for six elements, differences between mean shifts were 0.32 V off, where 0.25 was allowed and predicting no change gives 0.44. That supports a large change's direction, and not its size. The other quantities are unchecked. No measured shift was compared for Pm. No measured shift was compared for Zr.", "limits": "There is no silicon channel, gate metal or fixed charge, and the layer was put at the interface by hand. The potentials have no explicit long-range electrostatics. PET-MAD's energies favour large dipoles more than r²SCAN's do, so it probably exaggerates differences between layers. The slab's free faces can set its gap. The melt's height is fixed by an assumed volume for each oxide, which the added thickness mostly repeats.", "note": "This is one small glass. Its step scatters from glass to glass by 0.6 to 1.2 V, depending on the layer, so only the mean of many is a prediction. A state's shares are as our DFT code divides it among the atoms, and another division would give other shares.", "caution": "Some of these results are doubtful; see the notes after them.", "zero_of_the_shifts": "The blank only adds HfO₂ to HfO₂, which should shift nothing, yet its vacuum step lies 0.26 ± 0.05 V from that of the stack with no layer, for an unknown cause. So the zero of these shifts is unsure by about that much, and those from the blank were mostly more negative than the measured ones. This layer's mean shift is negative from the blank and positive from the stack with no layer, so the calculation doesn't show which way it moves a threshold.", "threshold_shift_of_all_cells_V": {"mean": -0.224, "standard_error": 0.069, "cells": 126, "mean_from_the_stack_with_no_layer": 0.037}, "r2SCAN": {"vacuum_step_hafnia_less_silica_eV": -0.379, "slab_gap_eV": 3.435, "highest_filled_state_shares": {"O": 0.95, "Si": 0.0, "Hf": 0.04, "Zr": 0.0, "Pm": 0.0}, "lowest_empty_state_shares": {"O": 0.34, "Si": 0.0, "Hf": 0.18, "Zr": 0.43, "Pm": 0.04}, "threshold_shift_V": -1.266, "largest_force_left_eV_per_angstrom": 0.773, "dopants": {"Pm": {"effective_coordination_number": 5.42, "oxygen_bond_angstrom": 2.362, "share_of_its_oxygens_on_Si": 0.3, "share_of_its_oxygens_on_Hf": 0.5}, "Zr": {"effective_coordination_number": 5.29, "oxygen_bond_angstrom": 2.09, "share_of_its_oxygens_on_Si": 0.24, "share_of_its_oxygens_on_Hf": 0.69}}, "Si_O_Si_bridges": 45, "oxygens_on_one_Si": 6, "O_O_bonds": 0}, "structure_from_the_learned_potentials": {"cell_angstrom": [10.5, 10.5, 29.0], "elements": "O Si Si O O Si Si O O Si O O Si O O O O O Si O O O O O O O O O Si O O Si O O O Si Si O O O Si O O O Si O O Si O O Si Si Si O Si O O O O Si O O Si Si Si O Si Si O O O O O O Hf O Hf Hf O O O O Hf Hf O Hf O O O O O O Hf Hf O O Hf Hf O O Hf O O Hf Hf O O O O Hf Hf O O Hf O O Hf O O O O O Hf O O Hf O Hf O Hf O O O O Hf O O O Hf O O O O Hf Zr O Zr O Zr O Zr O Zr O Zr O O Pm O O O O Pm O O O O", "tags": "01110100000101101000111101010101000000001111011110100011100101011101100111221122212122111222121122112212222111121121112212121211122222121122112111111111111111111111111", "positions_angstrom": [[0.079, 10.281, 7.663], [8.36, 1.776, 10.539], [7.104, 5.936, 10.555], [1.026, 3.528, 9.838], [1.404, 2.57, 7.459], [6.968, 3.693, 8.972], [5.028, 10.358, 7.027], [2.867, 2.865, 5.349], [10.083, 4.404, 7.682], [9.795, 4.608, 6.071], [2.537, 8.238, 8.431], [8.311, 3.129, 9.668], [1.362, 2.436, 5.837], [0.553, 7.285, 12.393], [6.635, 9.128, 10.804], [9.0, 10.304, 5.503], [8.687, 9.153, 9.201], [5.268, 10.115, 8.606], [1.043, 3.939, 8.259], [8.203, 4.44, 5.72], [0.775, 8.866, 10.228], [3.45, 7.007, 12.166], [3.075, 2.496, 11.127], [0.952, 6.358, 10.0], [4.459, 1.349, 6.723], [4.584, 0.234, 11.103], [0.972, 0.906, 5.447], [8.266, 7.023, 10.724], [0.024, 10.211, 6.025], [1.814, 4.824, 11.935], [4.045, 9.175, 6.494], [5.697, 3.737, 11.557], [6.815, 3.069, 7.503], [0.403, 8.743, 5.504], [2.076, 5.134, 7.864], [9.358, 0.05, 8.715], [3.682, 5.298, 8.086], [0.218, 3.483, 5.31], [10.279, 6.094, 5.621], [7.656, 1.917, 5.384], [4.27, 6.128, 11.111], [2.812, 7.142, 14.796], [9.67, 3.758, 19.971], [4.508, 4.76, 12.015], [0.621, 7.326, 6.244], [3.747, 5.57, 9.684], [1.178, 9.826, 12.711], [8.176, 8.645, 10.654], [9.211, 9.149, 11.803], [2.228, 7.192, 6.033], [5.842, 10.375, 10.118], [4.264, 2.882, 6.195], [7.805, 0.562, 6.249], [8.265, 0.832, 7.794], [4.045, 1.503, 11.995], [6.969, 1.023, 10.176], [7.126, 5.315, 9.048], [6.435, 10.212, 6.244], [4.238, 3.925, 7.452], [0.574, 5.915, 11.505], [4.31, 6.599, 7.332], [1.124, 4.951, 14.812], [3.308, 7.849, 7.042], [1.652, 3.239, 11.303], [1.13, 7.734, 9.114], [9.661, 0.947, 10.011], [7.058, 3.302, 5.932], [0.322, 8.834, 11.81], [5.676, 3.382, 9.953], [5.545, 3.432, 5.315], [0.199, 7.421, 7.828], [3.23, 0.944, 13.249], [9.989, 7.549, 19.913], [3.966, 7.592, 19.954], [4.218, 3.853, 22.164], [0.336, 3.856, 23.638], [6.037, 10.416, 16.183], [9.17, 1.199, 16.077], [5.634, 5.608, 21.681], [3.104, 5.603, 21.876], [2.778, 0.352, 23.687], [8.051, 5.796, 19.006], [6.882, 2.102, 23.264], [10.207, 5.61, 19.373], [8.356, 5.603, 21.876], [6.883, 9.102, 23.264], [4.026, 4.149, 14.727], [1.756, 6.023, 19.611], [8.472, 2.049, 12.101], [8.028, 7.352, 23.688], [5.587, 3.856, 23.636], [5.631, 2.106, 21.679], [3.848, 2.764, 16.173], [1.633, 9.101, 23.266], [1.962, 2.054, 15.685], [0.076, 5.348, 17.445], [1.633, 5.602, 23.267], [4.22, 7.353, 22.165], [3.181, 9.602, 18.484], [2.6, 4.243, 17.208], [1.633, 2.102, 23.264], [0.337, 0.356, 23.638], [4.458, 0.385, 20.171], [9.47, 3.853, 22.164], [9.469, 7.355, 22.164], [0.336, 7.358, 23.64], [0.382, 2.107, 21.681], [8.51, 0.312, 17.712], [9.341, 0.43, 20.037], [7.162, 3.73, 16.08], [6.464, 4.905, 19.824], [3.105, 9.102, 21.876], [7.212, 8.519, 19.323], [8.946, 2.116, 19.04], [8.028, 0.352, 23.687], [10.171, 2.6, 14.804], [2.007, 8.199, 19.361], [3.348, 1.835, 18.071], [2.778, 7.35, 23.689], [3.104, 2.105, 21.875], [0.688, 9.342, 18.169], [8.355, 9.104, 21.876], [5.066, 2.012, 19.196], [2.779, 3.852, 23.69], [2.458, 7.218, 17.623], [9.468, 0.354, 22.163], [7.047, 2.971, 19.398], [9.084, 9.187, 18.918], [8.797, 3.143, 17.091], [4.218, 0.354, 22.163], [5.586, 0.357, 23.637], [0.384, 5.608, 21.682], [8.355, 2.104, 21.874], [5.586, 7.356, 23.64], [5.25, 9.223, 19.258], [0.383, 9.106, 21.68], [4.464, 3.984, 19.894], [8.898, 8.041, 17.202], [6.883, 5.602, 23.266], [5.633, 9.106, 21.681], [2.072, 9.866, 15.57], [5.46, 5.946, 18.492], [8.029, 3.852, 23.689], [0.687, 3.739, 16.386], [2.87, 5.451, 13.836], [5.81, 9.259, 14.606], [1.171, 0.927, 14.058], [9.811, 5.011, 11.862], [7.128, 7.12, 17.525], [10.14, 10.45, 14.934], [9.289, 3.515, 13.113], [5.679, 8.583, 17.276], [3.372, 5.555, 18.542], [0.271, 1.779, 17.605], [2.035, 0.384, 17.352], [5.916, 0.47, 18.223], [7.274, 1.448, 15.544], [3.824, 9.057, 13.816], [0.782, 2.462, 12.428], [7.101, 5.656, 16.229], [5.39, 2.382, 12.375], [7.061, 4.678, 11.651], [0.874, 7.668, 16.054], [5.526, 3.197, 17.186], [5.724, 6.738, 10.794], [4.41, 0.868, 15.787], [7.779, 3.922, 14.229]]}, "structure_after_r2SCAN": {"cell_angstrom": [10.5, 10.5, 29.0], "elements": "O Si Si O O Si Si O O Si O O Si O O O O O Si O O O O O O O O O Si O O Si O O O Si Si O O O Si O O O Si O O Si O O Si Si Si O Si O O O O Si O O Si Si Si O Si Si O O O O O O Hf O Hf Hf O O O O Hf Hf O Hf O O O O O O Hf Hf O O Hf Hf O O Hf O O Hf Hf O O O O Hf Hf O O Hf O O Hf O O O O O Hf O O Hf O Hf O Hf O O O O Hf O O O Hf O O O O Hf Zr O Zr O Zr O Zr O Zr O Zr O O Pm O O O O Pm O O O O", "tags": "01110100000101101000111101010101000000001111011110100011100101011101100111221122212122111222121122112212222111121121112212121211122222121122112111111111111111111111111", "positions_angstrom": [[0.079, 10.281, 7.663], [8.418, 1.804, 10.581], [7.108, 5.939, 10.537], [1.026, 3.504, 9.817], [1.404, 2.57, 7.459], [7.003, 3.686, 8.971], [5.028, 10.358, 7.027], [2.867, 2.865, 5.349], [10.083, 4.404, 7.682], [9.795, 4.608, 6.071], [2.537, 8.238, 8.431], [8.347, 3.112, 9.644], [1.362, 2.436, 5.837], [0.531, 7.252, 12.314], [6.636, 9.116, 10.765], [9.0, 10.304, 5.503], [8.703, 9.145, 9.192], [5.268, 10.115, 8.606], [1.043, 3.939, 8.259], [8.203, 4.44, 5.72], [0.79, 8.886, 10.23], [3.405, 7.028, 12.07], [3.138, 2.512, 11.049], [0.95, 6.369, 9.923], [4.459, 1.349, 6.723], [4.601, 0.233, 11.084], [0.972, 0.906, 5.447], [8.272, 7.025, 10.7], [0.024, 10.211, 6.025], [1.823, 4.85, 11.815], [4.045, 9.175, 6.494], [5.712, 3.751, 11.526], [6.815, 3.069, 7.503], [0.403, 8.743, 5.504], [2.076, 5.134, 7.864], [9.358, 0.05, 8.715], [3.682, 5.298, 8.086], [0.218, 3.483, 5.31], [10.279, 6.094, 5.621], [7.656, 1.917, 5.384], [4.282, 6.119, 11.082], [2.388, 7.362, 14.611], [10.023, 4.146, 19.852], [4.52, 4.76, 11.942], [0.621, 7.326, 6.244], [3.737, 5.565, 9.667], [1.152, 9.786, 12.746], [8.174, 8.639, 10.639], [9.2, 9.15, 11.795], [2.228, 7.192, 6.033], [5.873, 10.392, 10.111], [4.264, 2.882, 6.195], [7.805, 0.562, 6.249], [8.265, 0.832, 7.794], [4.082, 1.526, 11.953], [7.02, 1.02, 10.252], [7.148, 5.308, 9.032], [6.435, 10.212, 6.244], [4.238, 3.925, 7.452], [0.546, 5.899, 11.393], [4.31, 6.599, 7.332], [0.803, 4.778, 14.462], [3.308, 7.849, 7.042], [1.716, 3.244, 11.253], [1.126, 7.763, 9.099], [9.682, 0.935, 10.014], [7.058, 3.302, 5.932], [0.302, 8.822, 11.803], [5.71, 3.352, 9.931], [5.545, 3.432, 5.315], [0.199, 7.421, 7.828], [3.229, 0.947, 13.17], [10.361, 7.917, 19.772], [4.35, 7.949, 19.763], [4.658, 4.233, 22.015], [0.776, 4.236, 23.49], [5.776, 10.45, 15.924], [9.048, 1.19, 15.82], [6.073, 5.988, 21.533], [3.544, 5.982, 21.727], [3.218, 0.731, 23.538], [8.402, 6.164, 18.837], [7.321, 2.482, 23.116], [10.566, 5.96, 19.224], [8.795, 5.983, 21.728], [7.322, 9.481, 23.116], [3.923, 4.552, 14.564], [2.115, 6.424, 19.427], [8.614, 2.171, 12.112], [8.467, 7.731, 23.54], [6.027, 4.236, 23.488], [6.071, 2.486, 21.53], [4.01, 3.22, 16.056], [2.073, 9.48, 23.117], [2.113, 2.387, 15.597], [0.304, 5.563, 17.329], [2.072, 5.982, 23.118], [4.659, 7.733, 22.017], [3.525, 10.036, 18.406], [2.803, 4.65, 17.031], [2.072, 2.482, 23.116], [0.776, 0.735, 23.489], [4.914, 0.798, 20.024], [9.91, 4.233, 22.016], [9.908, 7.734, 22.016], [0.776, 7.737, 23.492], [0.822, 2.486, 21.532], [8.908, 0.741, 17.733], [9.801, 0.789, 19.949], [7.541, 4.324, 16.133], [6.814, 5.225, 19.671], [3.545, 9.482, 21.728], [7.557, 8.91, 19.178], [9.478, 2.432, 18.886], [8.468, 0.731, 23.538], [10.294, 2.387, 14.704], [2.363, 8.579, 19.217], [3.682, 2.349, 18.017], [3.217, 7.729, 23.54], [3.544, 2.484, 21.727], [1.025, 9.747, 18.07], [8.794, 9.483, 21.728], [5.47, 2.368, 18.976], [3.218, 4.232, 23.541], [2.79, 7.671, 17.459], [9.908, 0.733, 22.015], [7.437, 3.358, 19.061], [9.442, 9.575, 18.892], [9.148, 3.276, 16.812], [4.657, 0.733, 22.015], [6.026, 0.737, 23.488], [0.823, 5.987, 21.533], [8.794, 2.484, 21.726], [6.026, 7.736, 23.491], [5.6, 9.609, 19.152], [0.823, 9.486, 21.532], [4.911, 4.317, 19.759], [9.24, 8.49, 17.12], [7.323, 5.982, 23.117], [6.073, 9.486, 21.533], [2.256, 10.183, 15.46], [5.851, 6.216, 18.254], [8.468, 4.232, 23.54], [0.764, 3.853, 16.334], [2.539, 5.628, 13.767], [5.371, 9.283, 14.414], [1.277, 0.977, 14.12], [9.8, 4.979, 11.715], [7.476, 7.516, 17.457], [10.277, 10.323, 15.083], [9.544, 3.583, 13.156], [5.896, 8.792, 17.193], [3.668, 6.024, 18.264], [0.779, 2.27, 17.8], [2.45, 0.864, 17.297], [6.154, 0.763, 17.925], [7.29, 0.968, 15.144], [3.514, 9.027, 13.444], [0.891, 2.473, 12.396], [7.666, 6.216, 15.972], [5.408, 2.404, 12.368], [7.06, 4.694, 11.63], [0.869, 8.418, 16.062], [5.819, 3.6, 16.819], [5.723, 6.747, 10.747], [4.291, 1.21, 15.872], [7.988, 3.906, 14.318]]}, "notes_on_the_results": {"known_limit": "Where our DFT code holds a lanthanide's 4f shell in the core, it uses pslibrary's PAW files with an added f projector. That projector was set by agreement with VASP, so a repeat in VASP isn't wholly independent. "}, "run_times": ["melt and quench of 2 cells with the learned potential PET-MAD, 64 runs (167 atoms): 2,367 to 5,759 s each on 4 vCPUs (AMD EPYC, Intel Xeon).", "r²SCAN relaxation in our DFT code, 127 runs (167 atoms): 127 to 958 s each on 16 vCPUs (AMD EPYC, Intel Xeon).", "HSE06 single point in our DFT code, 4 runs (167 atoms): 510 to 1,216 s each on 16 vCPUs (AMD EPYC, Intel Xeon)."]}